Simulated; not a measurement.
{"formula": "VFeBeGa", "space_group": "F-43m", "property": "Bader charges", "method": {"name": "r²SCAN, with Bader's analysis of the density", "program": "our DFT code", "known_error": "In our tests on over 100 crystals, our DFT code's and VASP's mean charges of an element differed by 0.01 e in the median, and by about 0.3 e at most, in perchlorates, where our DFT code's match a calculation with all the electrons."}, "notes": ["A Bader charge is not an oxidation state: in a salt it's usually smaller, and in an alloy it also counts how the atoms share the space.", "Our own script averages the atoms' charges, and gives any maximum of the density on a bond between two like atoms of a non-metal or metalloid to those atoms.", "Electrons between the atoms, as in an electride, count as an atom's unless the density has a maximum there.", "The remaining notes are on the crystal's structure and ground state.", "r²SCAN puts the magnetic metals Cr, Fe and Co too low in energy beside many of their compounds, so one that has been made can seem unstable, most of all where that element is among its competing phases.", "r²SCAN can give a metal moments that are too large, or that the real one lacks, and can choose the wrong order."], "caution": "The crystal's structure or ground state is in some doubt; see the notes after the results.", "values": {"mean_charges_e": {"V": 0.69, "Fe": -0.88, "Be": 1.07, "Ga": -0.88}, "mean_basin_volumes_Å3": {"V": 10.8, "Fe": 13.9, "Be": 4.2, "Ga": 16.0}}, "structure": {"cell": {"a": 5.647}, "sites": [["V", "4a", 0, 0, 0], ["Fe", "4c", 0.25, 0.25, 0.25], ["Be", "4d", 0.75, 0.75, 0.75], ["Ga", "4b", 0.5, 0.5, 0.5]], "relaxed_in": "r²SCAN", "starting_structure": "a calculated one from the Open Quantum Materials Database"}, "ground_state": {"method": "r²SCAN", "program": "our DFT code", "energy_above_hull_meV_per_atom": 129, "magnetic_order": "antiferromagnetic"}, "notes_on_the_results": {"notes": ["The remaining notes are on the crystal's structure and ground state.", "In its magnetic order, a distortion strains the crystal by up to 0.3% and shifts atoms by up to 0.01 Å, which is averaged out in the structure that is given."]}, "run_times": {"this_property": ["Our DFT code, r²SCAN single point with Bader charges (8 atoms, 2,916 k-points, spin-polarised): 78 s on 16 vCPUs (Intel Xeon)."]}}